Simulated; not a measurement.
{"formula": "TlAgMnCl6", "space_group": "P312", "property": "refractive index and optical absorption", "method": {"name": "r²SCAN+U+rVV10 by independent particles, moved to HSE06's gap, without excitons, local fields, phonons or spin–orbit coupling", "program": "dft", "known_error": "We have no test on magnets, and in our tests on 54 other crystals with direct gaps over 1.2 eV, it missed the refractive index measured below the gap by 3% on average."}, "notes": ["HSE06 can hold up moments and open a false gap in a compound that is really a metal, as many with one d electron or a mixed valence are.", "The onsets share the error of HSE06's gap. In our tests on 44 magnetic insulators of 3d metals, HSE06 missed the measured gap, mostly an edge of absorption, by 0.7 eV on average, and was usually too wide.", "The remaining notes are on the crystal's structure and ground state.", "In our tests on five chlorides and bromides, the gap in r²SCAN with a U was up to 1.5 eV too narrow.", "r²SCAN+U+rVV10 can choose the wrong magnetic order, or give one to a crystal that really has none."], "caution": "Some of these results are doubtful; see the notes after them.", "structure": {"cell": {"a": 6.473, "c": 5.894}, "sites": [["Tl", "1a", 0, 0, 0], ["Ag", "1d", "1/3", "2/3", 0.5], ["Mn", "1f", "2/3", "1/3", 0.5], ["Cl", "6l", 0.345, 0.0139, 0.75]], "relaxed_in": "r²SCAN+U+rVV10 (U = 1.7 eV on Mn)", "starting_structure": "a calculated one from the Alexandria database"}, "values": {"refractive_index_at_long_wavelengths": 2.34, "electronic_permittivity": 5.47, "refractive_index_at_589_nm": 2.78, "refractive_index_at_589_nm_by_polarisation": {"across c": 2.64, "along c": 3.03}, "birefringence_at_long_wavelengths": 0.034, "birefringence_at_589_nm": 0.393, "abbe_number": null, "onset_of_direct_absorption_at_1_per_μm_eV": 1.48, "onset_above_band_gap_eV": 0.49, "onset_of_direct_absorption_at_10_per_μm_eV": 1.83, "direct_absorption_at_589_nm_per_μm": 25, "efficiency_of_an_ideal_solar_cell_0.5_μm_thick_by_direct_absorption_percent": 19.2}, "ground_state": {"method": "r²SCAN+U+rVV10", "program": "dft", "energy_above_hull_meV_per_atom": 31, "magnetic_order": "antiferromagnetic"}, "notes_on_the_results": {"notes": ["Every transition is moved up by 0.80 eV, which makes the least direct gap 1.22 eV, as in HSE06. The band gap in HSE06 is 0.99 eV, and without phonons nothing is absorbed between the two.", "The transition across r²SCAN+U+rVV10's least direct gap is forbidden or nearly so: its Kane energy 2|p|²/m is under 0.01 eV. No transition at that point up to 3.0 eV higher has a mean Kane energy of 1 eV.", "The polarisations' onsets lie close together: their spread, from where one reaches 1 per μm to where all do, is 0.06 eV.", "Up to 8 eV, the mean ε₂, smoothed by 0.1 eV, has peaks of 6.2 at 2.1 eV and 1.8 at 5.1 eV.", "Light of 589 nm lies above the direct gap, so the index there is the real part of a complex one, which we haven't tested and which can change fast with the wavelength. The mean index doesn't rise from 656 nm to 486, where it is 3.05 and 1.94, so it has no Abbe number.", "Sunlight (AM1.5G) offers 48.9 mA/cm² above the band gap of 0.99 eV, of which a film 500 nm thick on a mirror, with no reflection at its front, absorbs 30.4 by direct transitions. With only the radiative loss of a perfect absorber with that gap, a film's efficiency would be 19.2%. That is as uncertain as the absorption near the edge.", "The shift exceeds the gap that it corrects, so the strength of the absorption near the edge is uncertain. Where that absorption is strong, the index is uncertain too, even at long wavelengths. In a magnet one shift for all transitions is crude, and those within an ion's own shell, which colour many such crystals, are missing. If p, d or f levels of Tl form a band edge, spin–orbit coupling mixes them, which can brighten a weak or forbidden transition, though not one that parity forbids.", "The order of its spins splits polarisations that the given structure makes alike, so the spread of the onsets is unsure, and the birefringence may owe something to that order.", "The remaining notes are on the crystal's structure and ground state.", "The crystal's relaxation moved far from the starting structure."]}, "run_times": {"this_property": ["HSE06 single point with band energies, 2 runs (18 atoms, 18 k-points, bands at 7 k-points, spin-polarised): 2.6 to 3.0 min each on 16 vCPUs (Intel Xeon).", "PBEsol+U single point, 2 runs (18 atoms, 12 k-points, spin-polarised): 16 to 20 s each on 4 vCPUs (Intel Xeon).", "PBEsol+U search for the lowest filling of the orbitals (18 atoms, 12 k-points, spin-polarised, light settings): 25 s on 4 vCPUs (Intel Xeon).", "r²SCAN+U+rVV10 single point with independent-particle optics (18 atoms, 144 k-points, 178 bands, k·p interpolation between the k-points, spin-polarised): 3.7 min on 16 vCPUs (Intel Xeon).", "r²SCAN+U+rVV10 single point with independent-particle optics (18 atoms, 144 k-points, 1 k-point for the optics, 33 empty bands, spin-polarised): 1.9 min on 16 vCPUs (Intel Xeon).", "Together these used 3.1 vCPU-hours."]}}